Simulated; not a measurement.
{"formula": "TiCoPt2", "space_group": "P4/mmm", "property": "plasma frequency and Fermi velocity", "method": {"name": "r²SCAN", "program": "The DFT code and BoltzTraP2 26.3.1", "known_error": "In our tests on 28 metals, its plasma frequencies missed the measured ones by 13% in the median and were mostly too high, most of all in the magnets Fe and FeSn, at 1.7 and 2.6 times the measured."}, "notes": ["BoltzTraP2 interpolated the bands from 1105 irreducible k-points. The sums over the Fermi surface are at 300 K, without spin–orbit coupling. The plasma frequency is Drude's, unscreened. All electrons are taken to have one mean free path λ, which isn't calculated. Correlations that make electrons heavier are left out.", "These are the figures of the magnetic order that is given, and can change much with that order.", "The remaining notes are on the crystal's structure and ground state.", "r²SCAN can give a metal moments that are too large, or that the real one lacks, and can choose the wrong order."], "structure": {"cell": {"a": 3.852, "c": 3.782}, "sites": [["Ti", "1a", 0, 0, 0], ["Co", "1c", 0.5, 0.5, 0], ["Pt", "2e", 0, 0.5, 0.5]], "relaxed_in": "r²SCAN", "starting_structure": "a calculated one from the Alexandria database"}, "values": {"plasma_frequency_eV": 2.92, "rms_fermi_velocity_1e5_m_per_s": 4.3, "resistivity_times_mean_free_path_1e-16_ohm_m2": 30.4, "lowest_plasma_frequency_eV": 2.33, "highest_plasma_frequency_eV": 3.17, "resistivity_times_mean_free_path_along_best_axis_1e-16_ohm_m2": 24.9, "resistivity_times_mean_free_path_along_worst_axis_1e-16_ohm_m2": 54.3}, "ground_state": {"method": "r²SCAN", "program": "dft", "energy_above_hull_meV_per_atom": 0, "magnetic_order": "antiferromagnetic"}, "notes_on_the_results": {"notes": ["The plasma frequency is 3.17 eV in the ab plane and 2.33 along c, with a root mean square of 2.92. On their own k-mesh, these sums have 0.25 states per eV and atom at the Fermi level.", "The resistivity times λ is 24.9 × 10⁻¹⁶ Ω m² in the ab plane and 54.3 along c, with a harmonic mean of 30.4."]}, "run_times": {"this_property": ["r²SCAN single point with band energies, 8 runs (8 atoms, 810 k-points, spin-polarised): from 14 s (bands at 75 k-points) to 27 s (bands at 552 k-points) on 16 vCPUs (AMD EPYC), summing to 2.9 min.", "BoltzTraP2, band interpolation and Boltzmann transport, 4 runs (8 atoms, 16 bands): from 9 s (75 irreducible k-points) to 28 s (1,105 irreducible k-points) on 4 vCPUs (Intel Xeon), summing to 68 s.", "Together these used 50 vCPU-minutes."]}}